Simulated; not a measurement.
{"formula": "Ba4AsI5", "space_group": "C2/m", "property": "effective masses", "method": {"name": "r²SCAN+rVV10 without spin–orbit coupling or phonons, as the bare bands' conductivity masses, averaged over each edge's carriers at 300 K", "program": "The DFT code and BoltzTraP2 26.3.1", "known_error": "We have no test on bands as narrow as its holes', whose masses depend strongly on the functional, and whose real carriers often hop as small polarons, while in our tests the electrons' masses of 12 semiconductors were 8% off HSE06's."}, "notes": ["A carrier's mass is the harmonic mean over directions.", "The distance to the next band is the least at one k-point, among the states within 0.1 eV of the edge.", "Spin–orbit coupling on its heavy atoms can change the masses markedly.", "Values are capped at 50 mₑ. A heavier mass is only rough, and the interpolation's noise can make it far too light.", "Coordinates of k are in the reciprocal axes of the conventional cell.", "The remaining notes are on the crystal's structure and ground state.", "The gap of a halide in r²SCAN+rVV10 is typically 25 to 35% too narrow, by our tests."], "values": {"electron_mass_mₑ": 0.55, "electron_masses_by_direction_mₑ": {"along b": 0.37, "along c": 0.43, "normal to the bc plane": 2.4}, "electron_density_of_states_mass_mₑ": 0.89, "effective_density_of_conduction_states_at_300_K_per_cm3": 2.1e+19, "conduction_bottom_at": "zone-boundary point k = (1, 0, 0)", "distance_to_the_next_conduction_band_eV": 0.37, "hole_mass_mₑ": 3.0, "hole_masses_by_direction_mₑ": {"along b": 1.3, "along c": 5.3, "normal to the bc plane": "over 50"}, "hole_density_of_states_mass_mₑ": 4.9, "effective_density_of_valence_states_at_300_K_per_cm3": 2.7e+20, "valence_top_at": "Γ", "distance_to_the_next_valence_band_eV": 0.03}, "structure": {"cell": {"a": 21.4, "b": 4.931, "c": 9.474, "beta": 108.09}, "sites": [["Ba", "4i", 0.1613, 0, 0.1125], ["Ba", "4i", 0.497, 0, 0.765], ["As", "2a", 0, 0, 0], ["I", "2c", 0, 0, 0.5], ["I", "4i", 0.332, 0, 0.1473], ["I", "4i", 0.328, 0, 0.6318]], "relaxed_in": "r²SCAN+rVV10", "starting_structure": "a calculated one from the Alexandria database"}, "ground_state": {"method": "r²SCAN+rVV10", "program": "dft", "energy_above_hull_meV_per_atom": 53, "magnetic_order": "none"}, "notes_on_the_results": {"notes": ["Holes, whose edge lies at Γ: 1.26 mₑ along b, 5.27 along c and 260 normal to the bc plane, with a harmonic mean of 3.03. Their density-of-states mass, with all bands and valleys, is 4.91 mₑ. At the edge's own wavevector, the next band lies 0.11 eV lower. Among the states within 0.1 eV of the edge, that vertical distance falls to about 0.03 eV."]}, "run_times": {"this_property": ["r²SCAN+rVV10 single point with band energies, 5 runs (10 atoms, 24 k-points): from 8 s (bands at 40 k-points) to 24 s (bands at 264 k-points) on 16 vCPUs, summing to 76 s.", "r²SCAN+rVV10 single point with band energies (10 atoms, 24 k-points, bands at 1 k-point): 8 s on 4 vCPUs (AMD EPYC).", "BoltzTraP2, band interpolation and Boltzmann transport (10 atoms, 5 bands, 539 irreducible k-points): 4 s on 4 vCPUs (AMD EPYC).", "Together these used 21 vCPU-minutes."]}}